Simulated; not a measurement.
{"formula": "Mg2Zr2GaAl", "space_group": "P-6m2", "property": "orbital make-up of the electronic states", "method": {"name": "r²SCAN, with Löwdin's projections of the states", "program": "our DFT code", "known_error": "In our tests on 61 crystals, our DFT code and VASP agreed within 0.05 eV on a centre and 1 point on a share nine times in ten, but another choice of orbitals often changes a share by 10 to 60% of itself, and typically moves a centre by 0.1 eV, or by 0.3 for an early metal's d and 0.7 for a metal's p."}, "notes": ["Our DFT code projects the states on free atoms' orbitals, made orthogonal by Löwdin's method, and our own script averages over energy, so counts and shares are approximate.", "A shell's centre is the mean energy of the middle 80% of its filled states, over all its element's atoms, and its marks are the means around their 10% and 90% points. Its count includes its share of the bonds, so a formally empty shell has one too.", "Energies are from the Fermi level, and states are counted down to −17 eV. A shell may have gaps between its marks, so its centre is a mean and needn't be a level. Weight in a distant band can pull a mark far out, and the centre too.", "Densities of states are of both spins, and are converged to about 5%, except beside narrow peaks and in dips. Those at the Fermi level are averaged over about 0.1 eV, so beside a steep edge they take in its tail.", "The rest of the states lies in shells that aren't named, such as most elements' outer s, or in no orbital, as between the atoms. Most metals' empty p shells aren't projected on, so their neighbours' counts and shares take in part of that weight."], "values": {"filled_shells": {"Zr 4d": {"electrons_per_atom": 3.3, "centre_eV": -1.65, "lower_mark_eV": -4.5, "upper_mark_eV": -0.4}, "Ga 4s": {"electrons_per_atom": 1.3, "centre_eV": -6.68, "lower_mark_eV": -7.9, "upper_mark_eV": -3.7}, "Ga 4p": {"electrons_per_atom": 3.0, "centre_eV": -2.28, "lower_mark_eV": -4.6, "upper_mark_eV": -0.9}, "Al 3p": {"electrons_per_atom": 2.9, "centre_eV": -2.21, "lower_mark_eV": -4.5, "upper_mark_eV": -0.8}}, "states_at_the_fermi_level_per_eV_per_atom": 0.29, "mean_states_per_eV_per_atom_in_ranges_from_the_fermi_level": {"−1.5 to 0 eV": 0.66, "−0.3 to 0 eV": 0.35, "0 to 0.3 eV": 0.29, "0 to 1.5 eV": 0.6}, "shares_at_the_fermi_level_percent": {"Zr 4d": 82, "Ga 4p": 4, "Al 3p": 4, "the rest": 10}, "states_at_the_fermi_level_per_eV_per_atom_of_its_element": {"Zr 4d": 0.72, "Ga 4s": 0.003, "Ga 4p": 0.075, "Al 3p": 0.062}}, "structure": {"cell": {"a": 4.599, "c": 6.374}, "sites": [["Mg", "1a", 0, 0, 0], ["Mg", "1d", "1/3", "2/3", 0.5], ["Zr", "2i", "2/3", "1/3", 0.2452], ["Ga", "1b", 0, 0, 0.5], ["Al", "1c", "1/3", "2/3", 0]], "relaxed_in": "r²SCAN", "starting_structure": "a calculated one from the Open Quantum Materials Database"}, "ground_state": {"method": "r²SCAN", "program": "our DFT code", "energy_above_hull_meV_per_atom": 110, "magnetic_order": "none"}, "notes_on_the_results": {"notes": ["Within 1.5 eV of the Fermi level the density of states, per eV and atom and averaged over about 0.1 eV, is highest (1.29) at +1.00 eV. It stays above half of that from +0.83 to +1.23 eV. Within 1.5 eV of the Fermi level it is lowest (0.27) at +0.05 eV."]}, "run_times": {"this_property": ["Our DFT code, r²SCAN single point with density of states (6 atoms, 486 k-points, 3,179-point k-mesh for the density of states): 34 s on 4 vCPUs (AMD EPYC)."]}}